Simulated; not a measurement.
{"formula": "CrSnSbO6", "space_group": "P4_2nm", "property": "lattice thermal conductivity", "of": {"temperature_K": 300}, "method": {"name": "the phonons' Boltzmann equation with three-phonon, four-phonon and isotope scattering but none by spins, and wave-like tunnelling between branches, on forces from r²SCAN+U", "program": "The DFT code, phono3py 4.13 and FourPhonon 1.3, with our own scripts for the force constants", "known_error": "In our test of r²SCAN near 300 K on 44 crystals that are bonded in three dimensions, it lay typically 13% above single crystals' measured values and 50% above polycrystals', and one in ten was off by a factor of 2. None of those was a metal or a magnet, or held hydrogen."}, "notes": ["The conductivity is a mean over directions, for the perfect lattice as it is at 0 K, whether or not that survives to this temperature.", "The force constants were fitted to the forces in 40 randomly displaced supercells, with Born charges found by perturbation theory with PBEsol+U, on the crystal as relaxed in that, with a U of 2.8 eV on Cr.", "The strongest bonds set the cubic forces' share, which says little of a loosely held atom.", "The carriers' medians are weighted by the heat that each mode carries, and that of the free path needn't be the product of the other two. These medians follow whichever modes still carry the heat, so more scattering can raise them.", "Branches are counted from the lowest at each wavevector.", "The phonons' mesh has 405 wavevectors, and a listed mode's share of the heat is that of all its equivalent wavevectors together. The modes nearest Γ also stand for the longer waves that the mesh misses, so their shares, and those of the lowest frequencies, depend on the mesh.", "Tunnelling between branches is in the conductivity, and is left out of the shares of the heat and of the medians.", "The grains' walls are taken to scatter every phonon.", "The crystal is taken as perfectly ordered, and any mixing of its elements on one kind of site, as in a solid solution, would usually lower the conductivity, and greatly if their masses differ widely.", "The heat capacity and the diffusivity too are the vibrations' alone.", "Wavevectors q are in the reciprocal axes of the conventional cell.", "The values leave out spin–orbit coupling.", "The remaining notes are on the crystal's structure and ground state.", "In our tests on oxides, the gap in r²SCAN with a U missed measured ones by 0.5 eV on average, and was about as often too wide as too narrow.", "r²SCAN+U can choose the wrong magnetic order, or give one to a crystal that really has none."], "values": {"conductivity_W_per_m_K": 34, "conductivity_by_axis_W_per_m_K": {"a": 32, "b": 32, "c": 39}, "isotopically_pure_conductivity_W_per_m_K": 35, "conductivity_in_100_nm_grains_W_per_m_K": 15, "frequency_below_which_heat_is_carried_in_100_nm_grains_cm-1": {"50%": 120, "90%": 270}, "percent_of_heat_by_the_lowest_three_branches_in_100_nm_grains": 53, "lattice_thermal_diffusivity_mm2_per_s": 13, "isochoric_heat_capacity_MJ_per_m3_K": 2.65, "heat_carriers": {"median_free_path_nm": 130, "median_speed_km_per_s": 3.9, "median_lifetime_ps": 30, "percent_of_heat_capacity_that_carries_half_the_heat": 1.0}, "frequency_below_which_heat_is_carried_cm-1": {"50%": 85, "90%": 187}, "percent_of_heat_by_frequency_cm-1": {"0 to 50": 18, "50 to 100": 42, "100 to 150": 24, "150 to 200": 7, "200 to 250": 4, "250 to 300": 3, "over 300": 3}, "percent_of_heat_by_branch": {"1": 32, "2": 20, "3": 22, "4": 5, "5": 7, "6": 2, "7 to 54": 13}, "modes_that_carry_the_most_heat": [{"branch": 3, "at": "q = (0, 0, 1/5)", "equivalent_wavevectors": 2, "frequency_cm-1": 61, "speed_km_per_s": 8.4, "lifetime_ps": 140, "percent_of_heat": 5.0}, {"branch": 3, "at": "q = (1/9, 0, 1/5)", "equivalent_wavevectors": 8, "frequency_cm-1": 81, "speed_km_per_s": 7.6, "lifetime_ps": 47, "percent_of_heat": 5.0}, {"branch": 1, "at": "q = (1/9, 0, 0)", "equivalent_wavevectors": 4, "frequency_cm-1": 33, "speed_km_per_s": 4.1, "lifetime_ps": 200, "percent_of_heat": 3.8}, {"branch": 1, "at": "q = (1/9, 0, 1/5)", "equivalent_wavevectors": 8, "frequency_cm-1": 42, "speed_km_per_s": 3.9, "lifetime_ps": 130, "percent_of_heat": 3.7}, {"branch": 3, "at": "q = (1/9, 0, 0)", "equivalent_wavevectors": 4, "frequency_cm-1": 52, "speed_km_per_s": 6.4, "lifetime_ps": 71, "percent_of_heat": 3.3}, {"branch": 1, "at": "q = (1/9, 1/9, 1/5)", "equivalent_wavevectors": 8, "frequency_cm-1": 42, "speed_km_per_s": 3.5, "lifetime_ps": 110, "percent_of_heat": 2.2}, {"branch": 1, "at": "q = (2/9, 1/9, 1/5)", "equivalent_wavevectors": 16, "frequency_cm-1": 66, "speed_km_per_s": 4.3, "lifetime_ps": 42, "percent_of_heat": 2.2}, {"branch": 2, "at": "q = (1/9, 1/9, 1/5)", "equivalent_wavevectors": 8, "frequency_cm-1": 63, "speed_km_per_s": 4.7, "lifetime_ps": 54, "percent_of_heat": 2.0}], "heat_capacity_weighted_anharmonic_linewidth_percent_of_frequency": 0.64, "cubic_forces_at_classical_thermal_displacements_percent_of_harmonic": 13, "four_phonon_percent_of_heat_carrying_phonons_scattering": 3, "tunnelling_percent_of_conductivity": 1}, "structure": {"cell": {"a": 4.654, "c": 9.33}, "sites": [["Cr", "2a", 0, 0, 0], ["Sn", "2a", 0, 0, 0.3325], ["Sb", "2a", 0, 0, 0.666], ["O", "4c", 0.1884, 0.1884, 0.8322], ["O", "4c", 0.197, 0.197, 0.5044], ["O", "4c", 0.1973, 0.1973, 0.1627]], "relaxed_in": "r²SCAN+U (U = 1 eV on Cr)", "starting_structure": "a calculated one from the Materials Project"}, "ground_state": {"method": "r²SCAN+U", "program": "dft", "energy_above_hull_meV_per_atom": 0, "magnetic_order": "antiferromagnetic"}, "notes_on_the_results": {"notes": ["The forces are those of the antiferromagnetic state that was calculated, at 0 K. Its spins then have less symmetry than the crystal, so the fit averages the force constants over their domains, and misses the harmonic forces by 0.8%. Heat that the spins carry is left out, and so is their scattering of phonons. That scattering would lower the lattice's part, above all where the spins are disordered. In our test at 300 K, MnF₂, MnO and MnTe, and NiO and Fe₂O₃ with a U, came out at 0.7 to 1.4 times their measured conductivities, but Cr₂O₃ at 3.4 times.", "The conductivity would be 3% higher without four-phonon scattering, and 1% higher in the relaxation-time approximation.", "Our own correction for the longest sound waves, which phono3py's mesh samples poorly, gives 14% of the conductivity.", "By the fitted force constants, the lowest optical mode at Γ is 114 cm⁻¹, moving the atoms mostly perpendicular to c, with 54% of its kinetic energy on Sn and 38% on Sb; and the lowest mode of the waves that double the cell, at Z, is 71 cm⁻¹, moving the atoms mostly perpendicular to c, with 38% of its kinetic energy on Sn, 32% on Sb, 19% on O and 11% on Cr. A mode can be low because its atoms are heavy, so these shares needn't show which atom is held most loosely.", "A separate calculation of its harmonic spectrum, by frozen waves, found no imaginary mode at its own wavevectors."]}, "run_times": {"this_property": ["Drawing of randomly displaced supercells: 3 s on 4 vCPUs (AMD EPYC).", "r²SCAN+U single point, 44 runs (spin-polarised): from 23 s (108 atoms, 4 k-points) to 1.8 min (180 atoms, 4 k-points) on 16 vCPUs (AMD EPYC), summing to 37 min.", "PBEsol+U single point (36 atoms, 24 k-points, spin-polarised): 38 s on 4 vCPUs (AMD EPYC).", "PBEsol+U single point (36 atoms, 90 k-points, spin-polarised): 41 s on 16 vCPUs (AMD EPYC).", "PBEsol+U relaxation (36 atoms, 24 k-points, spin-polarised, 6 steps): 24 s on 16 vCPUs (AMD EPYC).", "PBEsol+U single point with band energies, 2 runs (36 atoms, 90 k-points, spin-polarised): 65 s (bands at 20 k-points) and 81 s (bands at 66 k-points) on 16 vCPUs (AMD EPYC).", "PBEsol+U DFPT permittivity and Born charges with their ground state (36 atoms, 32 k-points, further k-points of its own for the field's response, spin-polarised): 3.1 min on 16 vCPUs (AMD EPYC).", "phono3py and FourPhonon, phonon Boltzmann transport with three-phonon scattering and randomly sampled four-phonon processes, after a fit of force constants to given forces (18 atoms, 405 three-phonon q-points): 2.9 min on 16 vCPUs (AMD EPYC).", "Together these used 12 vCPU-hours."]}}